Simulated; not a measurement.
{"film": "amorphous In–Ga–Zn oxide (In:Ga:Zn = 3:2:1)", "defect": "one added O", "series": "Added O atoms in amorphous In–Ga–Zn oxide (In:Ga:Zn = 3:2:1), from site to site", "method": "Plane-wave PAW DFT in our DFT code, at the one k-point (¼, ¼, ¼) and at the film's own fixed lattice. r²SCAN found the structures, with the middle of a smooth cutoff at 330 eV in the searches and then at 540 eV. HSE06, DD-PBE0 and HISS are single points at those structures, at 510 eV. DD-PBE0 has 1/ε∞ = 0.267 of exact exchange, by the film's calculated ε∞, and HISS is a double range-separated hybrid. An even number of electrons was relaxed without spin, and then tested for a lower magnetic state in r²SCAN, but in the hybrids only at a peroxide's saddles with a narrow gap. \"HSE06, relaxed\" is no single point, but has each structure converged again in HSE06. At each charge DFT relaxed starting structures about the site. Where a first round of those gave a form of the wanted sort, with an even number of electrons, a learned potential proposed more. The lowest form of that sort was taken, which needn't be the lowest in the cell. Where hops were searched, it then settled, step by step, into any lower minimum that it reaches with its charge kept, either over less than 0.2 eV or, if that minimum is no hop away, by a way no higher than its lowest hop. The film wasn't annealed about it. At −2 the added O is an oxide ion like the rest, and is taken to be the one that is left over when all O are matched to the perfect film's sites by the least movement. At 0 two O are bonded, as a peroxide. The first starts lay within about 3.5 Å of the chosen O, and were followed wherever they relaxed to. The charge −1, which has one hole within 4.2 Å of the added O, was searched from their forms. A single hole counts as trapped if two atoms have at least 0.45 of its spin in r²SCAN, by Hirshfeld's moments. r²SCAN tends to spread a hole, and to distort the film too little about it. It may find none where a hybrid would, and the hybrids' single points may bind one too weakly. That, or a missed form, would make the correlation energy U too low. So a hole was also relaxed in HSE06 directly, with the metals pushed back from one O near the defect, and the spin set there. It began from r²SCAN's lowest minimum, or from the form with no hole, and r²SCAN's starts may include its result. In \"HSE06, relaxed\", levels and comparisons between sites take the lower of the two forms, unless that hole went over 4.2 Å away. Where it's over 0.1 eV the lower, those comparisons leave out the other methods' values that involve this charge, as a film's means always do. They leave out those values in every method where HSE06's hole didn't stay at the defect, and r²SCAN's lies over 0.2 eV above one that spread or went elsewhere. A formation energy has the Fermi level at the same method's conduction edge, counts O from ½O₂ at rest, and has Kumagai and Oba's correction for a charge's images. A level (q/q′) is the Fermi level at which those charges' lowest forms tie. Unless they say otherwise, levels are counted from the same method's conduction edge in the perfect cell, with its atoms at rest, so a positive one is in the band. The valence edge is that cell's highest filled level, and a level under it means that the holes would rather be in the band. Two charges' forms may lie at different places, and what is calculated from both then includes the energy of that move. The edges are from a 2×2×2 mesh through Γ. Electrons that spread over more than a quarter of the atoms are the band's, and give no value. Atoms' charges and spins, lengths and harmonic wavenumbers are r²SCAN's, the last with all but the defect's own atoms held. A free energy adds the ideal gases, those atoms' modes and an O₂'s spin states, less the chosen O's three modes for each O of the film that those atoms include or replace, and no other change in the film's vibrations or edges. To see whether the glass itself had relaxed, each of r²SCAN's forms was undone and relaxed, which can miss a gain. A form one hop away wasn't, and may include one. It's the end of a hop that was recorded, and others may end lower. In, Ga and Zn count as bonded to O, F or N within 2.65, 2.35 and 2.5 Å, and to Cl within 0.35 more. Two anions are bonded within 2.1 Å, or 2.3 with Cl. A metal's count of O leaves out an added O₂. Its bond to O is broken or made if it passes that length by 0.15 Å on both sides. Coordinates are in Å from the middle of the defect's anions, or from the O that has most of a lone hole, as are a form's distances to the chosen site and to other forms. The film's change leaves out any atom that is added or taken out, with its bonds.", "film's_making": "The film is modelled by 8 cubic, periodic and stoichiometric cells of 174 atoms, with no surface and no hydrogen of their own. A learned potential cooled each from a melt, at 10 K/ps from 1,900 to 700 K, at no pressure. r²SCAN relaxed the cells to zero pressure, though a cube keeps a shear stress of about 1 GPa, and aged them: it put a vacancy (neutral, and +2) or a proton at each O, or a hydride beside each metal atom, relaxed, undid that and relaxed again, and kept any form that was over 0.04 eV lower with no O–O or metal–metal bond. A wider search can still find lower ones. A sputtered or ALD film isn't made so, and its structure may differ.", "known_errors": "At 30 sites of ten such defects in three compositions, r²SCAN's search was repeated with up to twice the starts and other random shakes. Of their 55 forms, 51 kept their energy within 0.05 eV. The other four differed by 0.3 to 0.5 eV (20 to 35% of r²SCAN's mean gap), two each way, so a search can miss a lower form. In cells four times as large, relaxed again in r²SCAN at the lower cutoff and with no new search, 55 formation energies moved by 0.13 eV, and 39 levels by 0.12 (root mean squares; both about 9% of that gap). Those of charged added O, of two holes and of two trapped electrons moved by up to 0.5. At the same structures, 16 r²SCAN levels differed in VASP by 0.04 eV, and 47 formation energies by 0.08 (root mean squares; 3 and 6% of that gap). From each method's conduction edge, 27 two-electron levels of added O, and of N, F or Cl in an O's place, lay on average 0.60 eV higher in r²SCAN than in the RPA with G₀W₀'s edge, and 0.42 higher in HSE06 (20 and 14% of G₀W₀'s gap). DD-PBE0's and HISS's differed from the RPA's by 2 and 4% of it (root mean squares).", "lab_check": "No energy or level of this defect in an amorphous film was compared with a measurement, so those and their trends with composition are unchecked. We found no sound measured energy of a peroxide of In, Ga or Zn. In crystals, the enthalpies of making Li₂O₂, SrO₂ and BaO₂ from their metals' oxides and O₂ were compared with measured ones, at 298 K and with r²SCAN's harmonic modes. HSE06's were too high by 0.29 eV for each added O (a root mean square; 49% of their size), which misses our bar of 0.2 eV, DD-PBE0's by 49%, HISS's by 41% and r²SCAN's by 27%. HSE06's changes between metals were off by 17% of the measured changes, within our bar of 50%. HSE06's gap of amorphous InGaZnO₄ is 21% under measured ones, and DD-PBE0's and HISS's are 8 to 9% over.", "cell": {"atoms": "In36 Ga24 Zn12 O102", "side_Å": 13.08, "film's_density_g/cm³": 6.15}, "site": "cell 2, site 109, an O that was chosen at random, apart from its cell's others", "cell's_gap_eV": {"r²SCAN": 1.1, "HSE06": 2.18, "DD-PBE0": 3.04, "HISS": 3.07, "HSE06, relaxed": 2.29}, "calculated_static_permittivity_in_the_correction": 14.0, "charges": [{"charge": "0", "starting_structures": "48", "it_is": "a peroxide ion", "bonds": ["O–O at 1.477 Å"], "its_anions": [{"atom": "O", "its_metals_(and_how_many_O_each_has)": "In at 2.10 Å (6 O), In at 2.12 Å (5 O)", "Bader_charge_e": -0.7}, {"atom": "O", "its_metals_(and_how_many_O_each_has)": "Zn at 2.18 Å (5 O), In at 2.21 Å (5 O)", "Bader_charge_e": -0.71}], "from_the_chosen_site_Å": 3.21, "film's_change": {"furthest_move": "In by 0.77 Å", "move_over_0.5_Å": "1 In and 1 O", "bonds_broken": "2 In–O", "bonds_made": "1 In–O"}, "atoms_within_3.5_Å_xyz": "O -0.52 0.38 -0.36; O 0.52 -0.38 0.36; In -2.13 -0.88 0.19; In 0.31 2.25 -0.84; Zn 0.17 -0.86 2.46; In 2.54 -0.34 -0.53; O -1.13 -2.38 -0.90; O 2.04 1.34 -1.57; O -1.85 -0.63 2.32; O 1.18 -2.38 1.66; O 0.96 2.75 1.19; In 0.71 -3.09 -0.29", "its_own_atoms'_wavenumbers_cm⁻¹": [888, 596, 411, 273, 217, 156], "formation_energy_eV": {"r²SCAN": 0.75, "HSE06": 0.83, "DD-PBE0": 0.8, "HISS": 0.63, "HSE06, relaxed": 0.82}, "to_add_for_a_free_energy_eV": {"against": "0.2 bar of O₂"}}, {"charge": "−1", "starting_structures": "9, of which 7 spread the hole over many atoms", "its_anions": [{"atom": "O", "its_metals_(and_how_many_O_each_has)": "Ga at 1.93 Å (5 O), Ga at 1.99 Å (5 O), In at 2.14 Å (6 O)", "Bader_charge_e": -1.26, "spin": 0.1}], "atoms_with_at_least_0.1_of_the_hole's_spin": [{"atom": "O", "its_metals_(and_how_many_O_each_has)": "Ga at 1.89 Å (5 O), Zn at 2.22 Å (5 O), In at 2.62 Å (6 O)", "Bader_charge_e": -0.82, "spin": 0.77, "is_the_defect's_own_atom": false}, {"atom": "O", "its_metals_(and_how_many_O_each_has)": "Ga at 1.93 Å (5 O), Ga at 1.99 Å (5 O), In at 2.14 Å (6 O)", "Bader_charge_e": -1.26, "spin": 0.1, "from_the_first_Å": 2.59, "is_the_defect's_own_atom": true}], "from_the_chosen_site_Å": 5.1, "film's_change": {"furthest_move": "In by 0.88 Å", "move_over_0.5_Å": "1 In, 4 O and 1 Ga", "bonds_broken": "2 In–O and 1 Ga–O", "bonds_made": "2 In–O, 2 Ga–O and 1 Zn–O"}, "atoms_within_3.5_Å_xyz": "O 0.00 0.00 0.00; Ga 0.63 1.70 -0.68; Ga -0.14 -0.16 1.98; In 1.24 -1.31 -1.14; O 0.16 -1.99 1.64; O 2.26 0.78 -1.07; O 1.46 0.86 2.13; O -1.93 0.37 1.92; O -0.68 2.71 0.22; O -0.77 -2.15 -1.80; In -2.41 1.64 0.36; O -0.24 1.98 -2.41; Zn -1.03 -3.04 0.09; O 3.06 -1.51 0.12; O -3.34 0.26 -0.86; In 3.24 0.26 1.20", "formation_energy_eV": {"r²SCAN": 0.25, "HSE06": 0.44, "DD-PBE0": 0.06, "HISS": -0.01, "HSE06, relaxed": 0.4}, "of_which_the_images'_correction_in_r²SCAN_eV": 0.03, "the_hole_as_it_relaxed_in_HSE06_directly,_with_that_method's_lengths_and_spins": {"its_anions": [{"atom": "O", "its_metals_(and_how_many_O_each_has)": "Ga at 1.93 Å (5 O), Ga at 1.98 Å (5 O), In at 2.12 Å (6 O)", "spin": 0.07}], "atoms_with_at_least_0.1_of_the_hole's_spin": [{"atom": "O", "its_metals_(and_how_many_O_each_has)": "Ga at 1.89 Å (5 O), Zn at 2.28 Å (5 O)", "spin": 0.87, "is_the_defect's_own_atom": false}], "from_the_chosen_site_Å": 5.12, "from_the_other_charges'_forms_Å": {"0": 6.8, "−2": 0.3}, "film's_change": {"furthest_move": "In by 0.93 Å", "move_over_0.5_Å": "1 In, 3 O and 2 Ga", "bonds_broken": "3 In–O and 1 Ga–O", "bonds_made": "2 In–O, 2 Ga–O and 1 Zn–O"}, "formation_energy_eV": {"HSE06, relaxed": 0.4}, "notes": ["This is from a second start. From the first, which isn't counted, the hole went to an O 6.1 Å away, where it lies 0.34 eV higher."]}}, {"charge": "−2", "starting_structures": "39", "it_is": "an oxide ion", "its_anions": [{"atom": "O", "its_metals_(and_how_many_O_each_has)": "Ga at 1.87 Å (5 O), Ga at 2.03 Å (5 O), In at 2.17 Å (7 O), In at 2.53 Å (6 O)", "Bader_charge_e": -1.32}], "from_the_chosen_site_Å": 5.05, "film's_change": {"furthest_move": "In by 0.90 Å", "move_over_0.5_Å": "1 In, 4 O and 2 Ga", "bonds_broken": "3 In–O and 1 Ga–O", "bonds_made": "2 In–O, 2 Ga–O and 1 Zn–O"}, "atoms_within_3.5_Å_xyz": "O 0.00 0.00 0.00; Ga 0.81 1.58 -0.60; Ga 0.06 -0.48 1.97; In 1.30 -1.50 -0.88; In -2.11 1.33 0.40; O 2.44 0.60 -0.86; O -1.73 0.11 2.03; O 0.50 -2.19 1.45; O -0.54 2.63 0.26; O 1.62 0.62 2.18; O -0.06 1.80 -2.35; O -0.64 -2.39 -1.65; O -3.16 0.01 -0.79; Zn -0.83 -3.23 0.30", "its_own_atoms'_wavenumbers_cm⁻¹": [589, 444, 352], "formation_energy_eV": {"r²SCAN": -0.78, "HSE06": -0.82, "DD-PBE0": -1.57, "HISS": -1.63, "HSE06, relaxed": -0.89}, "of_which_the_images'_correction_in_r²SCAN_eV": 0.29, "to_add_for_a_free_energy_eV": {"against": "0.2 bar of O₂"}}], "between_the_charges'_forms_in_r²SCAN_Å": {"0 and −1": 6.8, "0 and −2": 6.8, "−1 and −2": 0.3}, "levels_from_the_conduction_edge_eV": {"(0/−2)": {"r²SCAN": -0.77, "HSE06": -0.83, "DD-PBE0": -1.19, "HISS": -1.13, "HSE06, relaxed": -0.85}, "(0/−1)": {"r²SCAN": -0.5, "HSE06": -0.39, "DD-PBE0": -0.75, "HISS": -0.64, "HSE06, relaxed": -0.42}, "(−1/−2)": {"r²SCAN": -1.04, "HSE06": -1.27, "DD-PBE0": -1.63, "HISS": -1.62, "HSE06, relaxed": -1.29}}, "those_levels_over_the_valence_edge_eV": {"(0/−2)": {"r²SCAN": 0.34, "HSE06": 1.36, "DD-PBE0": 1.85, "HISS": 1.93, "HSE06, relaxed": 1.43}, "(0/−1)": {"r²SCAN": 0.61, "HSE06": 1.79, "DD-PBE0": 2.29, "HISS": 2.42, "HSE06, relaxed": 1.87}, "(−1/−2)": {"r²SCAN": 0.07, "HSE06": 0.92, "DD-PBE0": 1.41, "HISS": 1.45, "HSE06, relaxed": 1.0}}, "correlation_energy_U,_the_second_electron's_level_less_the_first's_eV": {"r²SCAN": -0.54, "HSE06": -0.88, "DD-PBE0": -0.88, "HISS": -0.98, "HSE06, relaxed": -0.87}, "stablest_of_these_charges_at_the_conduction_edge,_before_any_hop": {"r²SCAN": "−2", "HSE06": "−2", "DD-PBE0": "−2", "HISS": "−2", "HSE06, relaxed": "−2"}, "those_methods_agree_on_it": true, "notes": ["At charge −1, r²SCAN's search also reached a form that is 0.17 eV lower, but isn't counted, as it spreads its hole over many atoms."], "note_on_the_runs": "A run of rough relaxations has up to four, with the time of all and the steps of the longest.", "run_times": ["rough r²SCAN relaxations of a search, in our DFT code, 40 runs (174 to 175 atoms): 139 to 1,755 s each on 4 vCPUs (AMD EPYC, Intel Xeon).", "relaxations with a learned potential, and not DFT, 2 runs (175 atoms): 7 s each on one shared H100.", "r²SCAN relaxation and single point, in our DFT code, 5 runs (174 to 175 atoms): 163 to 619 s each on 8 vCPUs (AMD EPYC, Intel Xeon).", "single points in HSE06, DD-PBE0, HISS, with the search for lower states, in our DFT code, 4 runs (175 atoms): 42 to 156 s each on one H100.", "HSE06 relaxation and single point, in our DFT code, 6 runs (175 atoms): 24 to 113 s each on one H100.", "r²SCAN force constants by finite differences, in our DFT code, 3 runs (174 to 175 atoms): 173 to 425 s each on 8 vCPUs (AMD EPYC).", "the molecule O₂ in each method, in our DFT code (2 atoms): 291 s on 8 vCPUs (AMD EPYC).", "rough r²SCAN relaxations of a search, in our DFT code (174 atoms): 60 s on 8 vCPUs (AMD EPYC).", "single points in HSE06, DD-PBE0, HISS, with the search for lower states, in our DFT code (174 atoms): 42 s on one H200.", "HSE06 relaxation and single point, in our DFT code (174 atoms): 20 s on one H200.", "single points in r²SCAN, HSE06, DD-PBE0, HISS, with the search for lower states, in our DFT code (174 atoms): 122 s on one H200.", "single points in HSE06, with the search for lower states, in our DFT code (174 atoms): 36 s on one H200."]}